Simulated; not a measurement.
{"material": "amorphous Si₇₂La₂₃Al₅ oxynitride with 31% N", "family": "silicate, aluminate and oxynitride glasses", "design": {"Al": 5, "Mg": 0, "Sr": 0, "La": 23, "Y": 0, "Sc": 0, "Ta": 0, "Ti": 0, "nitrogen": 31}, "nominal_atomic_percent": {"Si": 27.58, "La": 8.81, "Al": 1.92, "O": 42.57, "N": 19.12}, "method": "A learned potential (a NEP fitted to r²SCAN) cooled 16 melts of about 402 atoms from 4013 K at 7 K/ps in LAMMPS. Anions were kept from pairing in the melts, and any percentage of N in the name is of the anions. The densities and neighbours are the potential's, at 300 K, over the 16 that stayed amorphous. The mean coordination counts the anions around a cation, which lie within 2.4 Å of Al, 3.2 Å of La and 2.1 Å of Si, or 0.1 Å more for nitrogen. The neighbours are counted in the same way. The rest are means over small cells, which the potential quenched faster. r²SCAN in the DFT code relaxed the atoms without spin, in a cell whose volume the potential had set, and HSE06 was run on the result. A gap lies between a cell's highest filled and lowest empty levels at Γ, so tail and defect states count. The formation energy is from the elements' crystals and O₂ and N₂ molecules, with no correction. The quench is many orders of magnitude faster than any real melt's, and the glass has no hydrogen or pores, so a deposited film may be denser or lighter. This composition may crystallise, unmix or lose nitrogen when it is really melted.", "check_against_measurements": {"summary": "This method's density was compared with 56 measurements on bulk silicate, aluminate and oxynitride glasses, of which 23 were new after the potential's last refit. It was 4% low on average and 11% low at worst, in the only glass with Ta, and a change between two glasses was off by 3.7% (root mean square). Only one glass had Ti, and every one with nitrogen also had Mg, Sr, Sc, Y or La. The number density is the same quantity over the known mean mass, so it has the same errors. No deposited film was compared, and nor was any gap, formation energy or coordination number.", "properties": {"density": {"bar": "met", "least_change_taken_as_resolved": "8%"}, "number density": {"bar": "met", "least_change_taken_as_resolved": "8%"}}}, "density_g_per_cm3": {"mean": 3.684, "standard_error": 0.014}, "atoms_per_nm3": {"mean": 73.967, "standard_error": 0.24}, "mean_coordination": {"mean": 4.73, "standard_error": 0.012}, "formation_energy_ev_per_atom": {"mean": -2.477, "standard_error": 0.01}, "r2scan_gap_ev": {"mean": 3.292, "standard_error": 0.094}, "hse06_gap_ev": {"mean": 4.528, "standard_error": 0.121}, "each_glass_density_g_per_cm3": [3.65, 3.753, 3.556, 3.748, 3.755, 3.712, 3.71, 3.605, 3.664, 3.726, 3.686, 3.684, 3.637, 3.675, 3.717, 3.662], "neighbours": {"Al": {"O": {"number": 3.033, "distance_angstrom": 1.811}, "N": {"number": 1.203, "distance_angstrom": 1.907}}, "La": {"O": {"number": 5.33, "distance_angstrom": 2.592}, "N": {"number": 1.769, "distance_angstrom": 2.707}}, "Si": {"O": {"number": 2.322, "distance_angstrom": 1.649}, "N": {"number": 1.685, "distance_angstrom": 1.725}}}, "small_cells": {"asked": 6, "relaxed": 6, "with_hse06": 6, "whose_relaxation_ended_early": 0, "with_crystalline_order": 0}, "run_times": ["a learned potential's quench at 7 K/ps in LAMMPS, 4 melts to a run, 4 runs (402 atoms): 4,635 to 4,738 s each on 4 vCPUs (AMD EPYC).", "a learned potential's quench of 6 small cells in LAMMPS (78 atoms): 272 s on 4 vCPUs (AMD EPYC).", "r²SCAN relaxation, 6 runs (78 to 81 atoms): 37 to 182 s each on 16 vCPUs (AMD EPYC, Intel Xeon).", "r²SCAN single point, 6 runs (78 to 81 atoms): 7 to 21 s each on 16 vCPUs (AMD EPYC, Intel Xeon).", "HSE06 single point, 6 runs (78 to 81 atoms): 13 to 23 s each on 16 vCPUs (AMD EPYC, Intel Xeon)."]}